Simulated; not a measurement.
{"formula": "Ag3PuCl6", "space_group": "R-3", "property": "electric field gradients and quadrupole couplings", "method": {"name": "r²SCAN+U (U = 1 eV on Pu)", "program": "dft", "known_error": "In our tests on 74 crystals, none a known magnet or with a U, 83 quadrupole couplings lay typically 10% from the measured ones, but small ones can be far off, and in four salts with nearly degenerate d orbitals Fe's Mössbauer splittings were mostly 1.6 to 3 times too large."}, "notes": ["The gradients are for atoms at rest. Vzz is the tensor's principal value of largest size. A coupling is the size of eQVzz/h, for the isotope's tabulated quadrupole moment Q (Stone, IAEA, INDC(NDS)-0833, 2021). A site's number counts its element's sites in the structure's order.", "Spin–orbit coupling is left out, which can move the gradients at and beside Pu. In our tests it moved some heavy elements' by next to nothing, and Bi's in Bi₂Se₃ by over half.", "The remaining notes are on the crystal's structure and ground state.", "With spin–orbit coupling a gap in r²SCAN+U is usually too narrow, so it needn't be nearer the real one than the gap without.", "r²SCAN+U can choose the wrong magnetic order, or give one to a crystal that really has none."], "caution": "The crystal's structure or ground state is in some doubt; see the notes after the results.", "structure": {"cell": {"a": 6.861, "c": 19.324}, "sites": [["Ag", "3a", 0, 0, 0], ["Ag", "6c", 0, 0, 0.311], ["Pu", "3b", 0, 0, 0.5], ["Cl", "18f", 0.0139, 0.3212, 0.5875]], "relaxed_in": "r²SCAN+U (U = 1 eV on Pu)", "starting_structure": "a calculated one from the Alexandria database"}, "values": {"sites": {"Ag1": {"Vzz_1e21_V_per_m2": -0.29, "asymmetry": 0.41}, "Ag2": {"Vzz_1e21_V_per_m2": 2.75, "asymmetry": 0.04}, "Pu": {"Vzz_1e21_V_per_m2": null}, "Cl": {"Vzz_1e21_V_per_m2": 4.09, "asymmetry": 0.79, "Vzz_axis": "towards a neighbouring Pu", "isotope": "35Cl", "quadrupole_coupling_size_MHz": 8.08, "highest_NQR_line_MHz": 4.44}}}, "ground_state": {"method": "r²SCAN+U", "program": "dft", "energy_above_hull_meV_per_atom": 31, "magnetic_order": "ferromagnetic", "kind_of_order_is_decided_in_this_method": false}, "notes_on_the_results": {"notes": ["In 10²¹ V/m², Vzz comes out as +11.6 (asymmetry 0.14) at Pu. That isn't given as a value, since the f shell may be partly filled, and this calculation can't be relied on for which of its orbitals are filled.", "By Löwdin's projections, Cl's p orbital along the axis of Vzz holds 1.78 electrons, and the two across it 1.86 each on average. These counts move charge from anions to cations, so they compare only between sites with like neighbours, and to about 0.03 electron. In our tests an imbalance of under 0.2 electron followed the gradient poorly.", "The gradients are those of the magnetic state, whose order, uneven filling of the orbitals or slight distortion can give a site a gradient or an asymmetry that the structure's symmetry forbids. Where it makes a site's atoms differ, the largest is given. Vzz runs from +3.34 to +4.09 at Cl. An NQR line leaves out the hyperfine field of that order, which would split it.", "The remaining notes are on the crystal's structure and ground state.", "The ground state's moments on plutonium are the spins alone, without the orbital moments that spin–orbit coupling brings. The real moments on plutonium, and their order, may be quite different, or they may vanish.", "The magnetic order is undecided, since the lowest states are too close to rank with confidence.", "The gap depends on the order: in r²SCAN+U and on the same k-points, another state, with opposed spins and no net moment, has a gap that is 0.06 eV wider.", "An order of the f orbitals strains the crystal by up to 0.4%, which is averaged out in the structure that is given.", "The electrons with a U may settle in several states, and this is the lowest that a search found in this cell."]}, "run_times": {"this_property": ["r²SCAN+U single point with electric field gradients (10 atoms, 180 k-points, spin-polarised): 30 s on 16 vCPUs (AMD EPYC).", "r²SCAN+U single point (10 atoms, 180 k-points, spin-polarised): 38 s on 16 vCPUs (AMD EPYC).", "Together these used 18 vCPU-minutes."]}}